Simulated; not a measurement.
{"formula": "Ba2Nd2Fe4O11", "space_group": "Cmmm", "property": "band gap", "method": {"name": "HSE06, without phonons or spin–orbit coupling", "program": "our DFT code", "known_error": "In our tests on 44 magnetic insulators of 3d metals, HSE06 missed the measured gap, mostly an edge of absorption, by 0.7 eV on average, and was usually too wide."}, "notes": ["Whether the gap is direct is judged in the zone of the magnetic cell, which is twice as large as the crystal's primitive cell and folds its bands.", "Real 4f levels can lie within the gap, and absorb light below it.", "Excitations within a partly filled d shell can absorb light far below this gap.", "The remaining notes are on the crystal's structure and ground state.", "Nd is calculated as trivalent, with its 4f electrons held in the core, so their moment and levels are left out. Its PAW file is pslibrary's, regenerated with an added f projector that was set by agreement with VASP.", "r²SCAN+U can choose the wrong magnetic order, or give one to a crystal that really has none."], "values": {"band_gap_eV": 3.35, "gap_type": "indirect", "least_direct_gap_eV": 3.64, "sizes_of_the_largest_moments_within_atomic_spheres_μB": {"Fe": 3.9}}, "structure": {"cell": {"a": 7.989, "b": 15.591, "c": 3.905}, "sites": [["Ba", "4e", 0.25, 0.25, 0], ["Nd", "4g", 0.27, 0, 0], ["Fe", "4j", 0, 0.125, 0.5], ["Fe", "4j", 0, 0.3761, 0.5], ["O", "2c", 0.5, 0, 0.5], ["O", "4i", 0, 0.0922, 0], ["O", "4i", 0, 0.3818, 0], ["O", "4j", 0, 0.2473, 0.5], ["O", "8q", 0.2411, 0.1055, 0.5]], "relaxed_in": "r²SCAN+U (U = 2.5 eV on Fe)", "starting_structure": "a measured one from the Crystallography Open Database"}, "ground_state": {"method": "r²SCAN+U", "program": "our DFT code", "energy_above_hull_meV_per_atom": 2, "band_gap_eV": 2.33, "magnetic_order_without_4f_moments": "antiferromagnetic"}, "notes_on_the_results": {"notes": ["The remaining notes are on the crystal's structure and ground state.", "The crystal's relaxation began in space group Pmna with 38 atoms in the primitive cell, and ended within 0.03 Å of the higher symmetry of space group Cmmm."]}, "run_times": {"this_property": ["Our DFT code, HSE06 single point with band energies (38 atoms, 16 k-points, bands at 6 k-points, spin-polarised): 9.4 min on 32 vCPUs (AMD EPYC)."]}}